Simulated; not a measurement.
{"formula": "Ca4Al6O12Te", "space_group": "I-43m", "property": "elastic stiffness", "method": {"name": "r²SCAN, from the stresses under strains of about 1% with the atoms relaxed, at 0 K", "program": "dft", "known_error": "In our tests of r²SCAN on semiconductors and insulators without moments, the bulk modulus was typically 6% from the measured one (167 crystals), and the shear modulus 4%, mostly too high (57)."}, "notes": ["The constants are the independent ones, in Voigt's notation.", "The first three moduli are a polycrystal's, as Hill's means of Reuss's and Voigt's bounds, and they give the sound speeds and the Debye temperature. The hydrostatic bulk modulus is a single crystal's, in the limit of zero pressure. The minimum conductivity is Cahill's estimate of what vibrations alone would carry in the same solid fully disordered, at high temperature, and isn't the crystal's.", "An elastically stable crystal can still have unstable vibrations.", "The values leave out spin–orbit coupling.", "The remaining notes are on the crystal's structure and ground state.", "The gap in r²SCAN is typically 20 to 30% too narrow, by our tests.", "With spin–orbit coupling a gap in r²SCAN is usually too narrow, so it needn't be nearer the real one than the gap without."], "values": {"bulk_modulus_GPa": 93.5, "shear_modulus_GPa": 30.7, "young_modulus_GPa": 83.0, "poisson_ratio": 0.35, "elastically_stable": true, "elastic_constants_GPa": {"C11": 122, "C12": 79.6, "C44": 39.6}, "density_g_per_cm3": 2.77, "hydrostatic_bulk_modulus_GPa": 93.5, "bulk_modulus_bounds_GPa": [93.5, 93.5], "shear_modulus_bounds_GPa": [29.3, 32.1], "universal_anisotropy_index": 0.49, "bulk_over_shear_modulus": 3.05, "young_moduli_along_x_y_z_GPa": [58.5, 58.5, 58.5], "linear_compressibilities_along_x_y_z_per_TPa": [3.56, 3.56, 3.56], "longitudinal_sound_speed_km_per_s": 6.96, "transverse_sound_speed_km_per_s": 3.33, "mean_sound_speed_km_per_s": 3.74, "debye_temperature_K": 436, "minimum_lattice_thermal_conductivity_W_per_m_K": 1.2}, "structure": {"cell": {"a": 9.16}, "sites": [["Ca", "8c", 0.1968, 0.1968, 0.1968], ["Al", "12d", 0.25, 0.5, 0], ["O", "24g", 0.1504, 0.1504, 0.4372], ["Te", "2a", 0, 0, 0]], "relaxed_in": "r²SCAN", "starting_structure": "a calculated one from the Materials Project"}, "ground_state": {"method": "r²SCAN", "program": "dft", "energy_above_hull_meV_per_atom": 0, "magnetic_order": "none"}, "run_times": {"this_property": ["r²SCAN relaxation in a fixed cell for the elastic constants, 3 runs (23 atoms, 4×4×4 k-mesh): from 11 s (2 steps) to 56 s (7 steps) on 16 vCPUs (AMD EPYC), summing to 2.0 min."]}}